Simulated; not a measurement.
{"formula": "La6NiBi2", "space_group": "P-62m", "property": "magnetic ground state among collinear orders", "method": {"name": "r²SCAN+rVV10", "program": "dft", "known_error": "On metals with no moment on V to Ni or in an f shell in our tests, it told rightly whether a magnet has a net moment or is an antiferromagnet in 4 of 7, gave moments to 7 of 18 that have no magnetic order, and made weak magnets' moments several times too large. Its competing phases and elements may have used any of our builds. Put on one zero, their energies agreed within 0.13 meV per atom in nine of ten, but about one magnetic run in fifty ended in another state."}, "notes": ["The moments are spins alone, and a site's is that within a sphere whose radius is about 0.4 of its atom's shortest bond.", "A label such as La1 counts that element's sites, in the structure's order.", "The values with spin–orbit coupling rest on a further run, with no atom moved and the spins started along c. All the others leave it out.", "r²SCAN+rVV10 can give a metal moments that are too large, or that the real one lacks, and can choose the wrong order."], "caution": "Some of these results are doubtful; see the notes after them.", "structure": {"cell": {"a": 8.818, "c": 4.243}, "sites": [["La", "3f", 0.4129, 0, 0], ["La", "3g", 0.7688, 0, 0.5], ["Ni", "1a", 0, 0, 0], ["Bi", "2d", "1/3", "2/3", 0.5]], "relaxed_in": "r²SCAN+rVV10", "starting_structure": "a calculated one from the Alexandria database"}, "values": {"magnetic_order": "ferrimagnetic", "kind_of_order_is_decided_in_this_method": false, "net_moment_μB_per_formula_unit": 1.12, "magnetisation_T": 0.046, "site_moments_μB": {"La1": [0.26, -0.16], "La2": [0.15, -0.03]}, "spin_polarisation_at_fermi_level_percent": -8, "with_spin_orbit": {"sizes_of_spin_moments_μB": {"La": {"from": 0.03, "to": 0.26}}, "net_spin_moment_μB_per_formula_unit": 1.11}, "without_it_on_the_same_k_points": {"sizes_of_spin_moments_μB": {"La": {"from": 0.03, "to": 0.26}}, "net_spin_moment_μB_per_formula_unit": 1.09}, "list_of_orders": [{"order": "parallel spins", "energy_meV_per_magnetic_atom": 0}, {"order": "spins opposed in none of the La1–La1 pairs at 4.31 Å and 2/3 at 4.57 Å", "energy_meV_per_magnetic_atom": 3.7}, {"order": "parallel spins (0.3 μB on only 1/4 of the La)", "energy_meV_per_magnetic_atom": 10.2}]}, "ground_state": {"method": "r²SCAN+rVV10", "program": "dft", "energy_above_hull_meV_per_atom": 40}, "notes_on_the_results": {"notes": ["By their coarse meshes of k-points, the list's energies can be several meV off.", "The polarisation is averaged over about 0.1 eV, and is negative since it favours the minority spin.", "The magnetic order is undecided, since the lowest states are too close to rank with confidence. One of them has a net moment of 3.8 μB per formula unit, and the values are for another. Spins are opposed in all of the La1–La2 pairs at 3.79 Å and in none at 3.81 Å.", "This is the lowest state found from eight collinear starts. The list's distances and energies, per magnetic atom, are from rougher runs with fewer k-points, on the structure relaxed from parallel spins. The order that ends lowest has all of La1–La2 at 3.80 Å, none at 3.83 Å, none of La1–La1 at 4.31 Å and 2/3 at 4.57 Å opposed. With the two compared states relaxed and with the full k-points, this state lies 2.1 meV per magnetic atom below parallel spins. The list leaves out further states, from +25 up. The atoms that count as magnetic here are 2/3 of the La.", "In its magnetic order, a distortion strains the crystal by up to 0.4% and shifts atoms by up to 0.04 Å, which is averaged out in the structure that is given."]}}